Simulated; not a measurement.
{"formula": "CsYHgSe3", "space_group": "Cmcm", "property": "an insulator's optical gap, which is its quasiparticle gap less the exciton's binding", "method": {"name": "G₀W₀ with the Wannier–Mott model, starting from the crystal as relaxed in r²SCAN+rVV10", "program": "dft", "as_run": ["Optical gap by G₀W₀, with the Wannier–Mott model in place of the Bethe–Salpeter equation, in the DFT code, from r²SCAN's states on its structure from r²SCAN+rVV10. Spin–orbit coupling, phonons and the ions' screening are left out."], "by_quantity": ["optical gap: G₀W₀ and the Wannier–Mott model, for the lowest exciton, which may be dark or indirect; with the binding by the Wannier–Mott model"], "in_general": "The lowest singlet exciton's binding energy is taken off G₀W₀'s gap from r²SCAN, which copper can make 1 eV too low. Spin–orbit coupling, phonons and the ions' screening are left out. The result missed 45 measured optical gaps above 3 eV by 0.4 eV on average, against HSE06's 0.8. It was 0.3 eV too high in d⁰ and f⁰ oxides under 5 eV, probably partly because our basis is incomplete, and averaged 0.3 too low above 5 eV. The DFT code calculates the quasiparticle levels and solves the equation. Our own scripts extrapolate both in k-points and basis, subtract the binding from the gap, and use the Wannier–Mott formula for an exciton that is too wide.", "caveats": ["No parameter was fitted to measurement, but r²SCAN is G₀W₀'s usual start here because it came nearest to measured gaps in tests, which may have included this crystal."]}, "notes": ["Optical gap by G₀W₀, with the Wannier–Mott model in place of the Bethe–Salpeter equation, in the DFT code, from r²SCAN's states on its structure from r²SCAN+rVV10. Spin–orbit coupling, phonons and the ions' screening are left out."], "values": {"optical_gap_by_G₀W₀_and_the_Wannier–Mott_model_in_eV": "2.75 (with the binding by the Wannier–Mott model)", "energy_of_the_lowest_direct_exciton_by_G₀W₀_and_the_Wannier–Mott_model_in_eV": 2.75, "excess_of_the_least_direct_gap_over_the_band_gap_by_G₀W₀_before_the_exciton_in_eV": 0, "binding_energy_of_the_exciton_that_the_optical_gap_counts_in_eV": "0.08 (by the Wannier–Mott model)", "band_gap_by_G₀W₀_before_the_exciton_in_eV": 2.83, "is_found_to_have_a_dark_or_weak_lowest_exciton_with_no_bright_line_within_0.4_eV_(counted_as_no_if_its_brightness_isn't_calculated)": false}, "structure": {"cell": {"a": 4.237, "b": 15.836, "c": 11.044}, "sites": [["Cs", "4c", 0, 0.2563, 0.25], ["Y", "4a", 0, 0, 0], ["Hg", "4c", 0, 0.549, 0.25], ["Se", "4c", 0, 0.9401, 0.25], ["Se", "8f", 0, 0.3777, 0.5401]], "relaxed_in": "r²SCAN+rVV10", "starting_structure": "a measured one from the Crystallography Open Database"}, "notes_on_the_results": {"notes": ["Band gap by G₀W₀: 2.83 eV, direct, at Γ.", "The bands' curvature at r²SCAN's least direct gap suggests an exciton with a radius of 16 Å, too wide for the equation's k-meshes, so the equation wasn't tried. The Wannier–Mott model stands in, with r²SCAN's masses and an electronic permittivity of 5.62 by perturbation theory. It gives a binding energy of 0.08 eV. The exciton's brightness isn't calculated.", "Optical gap: 2.75 eV, with a numerical error of about 0.07 eV.", "Spin–orbit coupling narrows r²SCAN's gap by 0.09 eV, which isn't included."], "on_the_method": {"caveats": ["The bands' curvature at r²SCAN's least direct gap suggests an exciton with a radius of 16 Å, too wide for the equation's k-meshes, so the equation wasn't tried. The Wannier–Mott model stands in, with r²SCAN's masses and an electronic permittivity of 5.62 by perturbation theory. It gives a binding energy of 0.08 eV."], "uncertainty_of_the_calculation": {"optical gap": "0.07 eV"}}}, "run_times": {"this_calculation": ["G₀W₀@r²SCAN quasiparticle energies with their ground state, 3 runs (12 atoms): from 35 s (4 k-points, 929 bands, 100 eV screening cutoff) to 75 s (4 k-points, 993 bands, 105 eV screening cutoff) on 4 vCPUs (AMD EPYC), summing to 2.9 min.", "G₀W₀@r²SCAN quasiparticle energies with their ground state, 2 runs (12 atoms): 28 s (20 k-points, 929 bands, 100 eV screening cutoff) and 49 s (4 k-points, 1,871 bands, 165 eV screening cutoff) on 16 vCPUs (AMD EPYC).", "G₀W₀@r²SCAN quasiparticle energies with their ground state (12 atoms, 4 k-points, 3,615 bands, 260 eV screening cutoff): 97 s on 60 vCPUs (AMD EPYC).", "r²SCAN+rVV10 single point with band energies (12 atoms, 24 k-points, bands at 8 k-points): 10 s on 4 vCPUs (AMD EPYC).", "r²SCAN single point, 2 runs (12 atoms): 8 s (24 k-points) and 15 s (120 k-points) on 4 vCPUs (AMD EPYC).", "r²SCAN single point with band energies, 2 runs (12 atoms): 21 s (24 k-points, bands at 49 k-points) and 52 s (120 k-points, bands at 53 k-points) on 16 vCPUs (Intel Xeon).", "r²SCAN single point with band energies (12 atoms, 24 k-points, bands at 4 k-points): 8 s on 4 vCPUs (AMD EPYC).", "r²SCAN DFPT permittivity and Born charges with their ground state (12 atoms, 81 k-points, 768-point k-mesh for the field's response in a reduced basis): 5.6 min on 16 vCPUs (AMD EPYC).", "r²SCAN+SOC single point with band energies (12 atoms, 24 k-points, with a search for the band edges over many further k-points): 21 s on 16 vCPUs (Intel Xeon).", "Together these used 4.1 vCPU-hours."]}}